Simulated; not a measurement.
{"formula": "CuV4Te8", "space_group": "F-43m", "property": "magnetic moments under pressure", "method": {"name": "r²SCAN+rVV10, from cells of slightly less and more volume with the shape and atoms relaxed, at 0 K", "program": "dft", "known_error": "In our tests of r²SCAN on three strongly magnetic metals, the net moment's fall with pressure was within 12% of the measured one in two of them, but three times too small in YFe₂, and in 29 crystals whose d ln m/d ln V was 1 or more, another meta-GGA found no magnetic order in half, and typically differed by a factor of two in the rest."}, "notes": ["The values leave out spin–orbit coupling.", "The remaining notes are on the crystal's structure and ground state.", "r²SCAN+rVV10 can give a metal moments that are too large, or that the real one lacks, and can choose the wrong order."], "values": {"log_moment_slope_with_log_volume": 0.57, "hydrostatic_bulk_modulus_GPa": 55.2}, "structure": {"cell": {"a": 10.909}, "sites": [["Cu", "4a", 0, 0, 0], ["V", "16e", 0.391, 0.391, 0.391], ["Te", "16e", 0.1343, 0.1343, 0.1343], ["Te", "16e", 0.632, 0.632, 0.632]], "relaxed_in": "r²SCAN+rVV10", "starting_structure": "a calculated one from the Alexandria database"}, "ground_state": {"method": "r²SCAN+rVV10", "program": "dft", "energy_above_hull_meV_per_atom": 49, "magnetic_order": "ferromagnetic"}, "notes_on_the_results": {"notes": ["With 2% less and more volume (steps of 0.02 in ln V), and the shape and atoms relaxed, in the same magnetic order, the pressure changes by +1.16 and −1.05 GPa, which is a bulk modulus of 55.2 GPa.", "The integral of the spin density's size, which is 0.76 μB per atom, changes by −1.15% when squeezed and by +1.14% when stretched, so d ln m/d ln V is 0.57. The net moment changes by −0.025 and +0.022 μB per formula unit."]}, "run_times": {"this_property": ["r²SCAN+rVV10 relaxation in a fixed cell, 3 runs (13 atoms, 7×7×7 k-mesh, spin-polarised): from 35 s (3 steps) to 49 s (4 steps) on 16 vCPUs (Intel Xeon), summing to 2.1 min."]}}